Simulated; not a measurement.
{"formula": "CsRb2NpCl6", "space_group": "P2_1/c", "property": "orbital make-up of the electronic states", "method": {"name": "r²SCAN+U (U = 1 eV on Np), with Löwdin's projections of the states", "program": "dft", "known_error": "We haven't tested it with a U on an f shell, and without a U another choice of orbitals often changes a share by 10 to 60% of itself, and typically moves a centre by 0.1 eV, or by 0.3 for an early metal's d and 0.7 for a metal's p."}, "notes": ["The DFT code projects the states on free atoms' orbitals, made orthogonal by Löwdin's method, and our own script averages over energy, so counts and shares are approximate.", "A shell's centre is the mean energy of the middle 80% of its filled states, over all its element's atoms, and its marks are the means around their 10% and 90% points. Its count includes its share of the bonds, so a formally empty shell has one too.", "Energies are from the valence-band top, and states are counted down to −12 eV, or −17 for Cs 5p, Rb 4p, Np 6d and Cl 3p. A shell may have gaps between its marks, so its centre is a mean and needn't be a level. Weight in a distant band can pull a mark far out, and the centre too.", "The U lowers the filled states of the shell that it acts on and raises the empty ones, so these figures depend on its size.", "In reality the 5f states of Np are much changed by spin–orbit coupling and by correlation, which are left out, so their figures are only a rough guide.", "The shares of the highest filled and the lowest empty state are means over any states that are degenerate with them. Those within 0.3 eV can differ, since a flatter band nearby can outweigh that state.", "The rest of the states lies in shells that aren't named, such as most elements' outer s, or in no orbital, as between the atoms. Most metals' empty p shells aren't projected on, so their neighbours' counts and shares take in part of that weight.", "The empty d shell of Cs isn't projected on, so the other atoms' shares take in part of that weight.", "The d shell of Np is wide enough to take in part of the neighbours' states, so its weight in the filled states can be too high.", "These states are calculated without spin–orbit coupling, which would split Cs 5p and Rb 4p.", "The remaining notes are on the crystal's structure and ground state.", "The ground state's moments on neptunium are the spins alone, without the orbital moments that spin–orbit coupling brings. The real moments on neptunium, and their order, may be quite different, or they may vanish.", "r²SCAN+U can choose the wrong magnetic order, or give one to a crystal that really has none."], "caution": "The crystal's structure or ground state is in some doubt; see the notes after the results.", "values": {"filled_shells": {"Cs 5p": {"electrons_per_atom": 6.0, "centre_eV": -8.17, "lower_mark_eV": -8.2, "upper_mark_eV": -8.0}, "Rb 4p": {"electrons_per_atom": 6.0, "centre_eV": -10.77, "lower_mark_eV": -10.8, "upper_mark_eV": -10.7}, "Np 6d": {"electrons_per_atom": 1.7, "centre_eV": null, "lower_mark_eV": null, "upper_mark_eV": -3.3}, "Np 5f": {"electrons_per_atom": 4.2, "centre_eV": -0.26, "lower_mark_eV": -2.0, "upper_mark_eV": 0.0}, "Cl 3p": {"electrons_per_atom": 5.6, "centre_eV": -3.06, "lower_mark_eV": -3.8, "upper_mark_eV": -2.5}}, "shares_within_0.3_eV_of_the_valence_band_top_percent": {"Np 5f": 92, "Cl 3p": 8, "the rest": 1}, "shares_within_0.3_eV_of_the_conduction_band_bottom_percent": {"Np 5f": 95, "Cl 3p": 3, "the rest": 2}, "shares_of_the_highest_filled_state_percent": {"Np 5f": 88, "Cl 3p": 11, "the rest": 1}, "shares_of_the_lowest_empty_state_percent": {"Np 5f": 97, "Cl 3p": 1, "the rest": 2}, "other_spins_edge_below_the_valence_band_top_eV": 2.36, "other_spins_edge_above_the_conduction_band_bottom_eV": 0.6, "top_and_bottom_have_opposite_spins": false}, "structure": {"cell": {"a": 7.85, "b": 8.565, "c": 13.992, "beta": 127.72}, "sites": [["Cs", "2a", 0, 0, 0], ["Rb", "4e", 0.2658, 0.0722, 0.7364], ["Np", "2d", 0.5, 0, 0.5], ["Cl", "4e", 0.1302, 0.0858, 0.2776], ["Cl", "4e", 0.2697, 0.6687, 0.053], ["Cl", "4e", 0.4416, 0.2374, 0.0938]], "relaxed_in": "r²SCAN+U (U = 1 eV on Np)", "starting_structure": "a calculated one from the Alexandria database"}, "ground_state": {"method": "r²SCAN+U", "program": "dft", "energy_above_hull_meV_per_atom": 31, "magnetic_order": "ferromagnetic", "kind_of_order_is_decided_in_this_method": false}, "notes_on_the_results": {"notes": ["Part of Np 6d lies far down, among the s bands, which pull its lower mark down to −15.3 eV, and can pull its centre too, which comes out at −5.63 eV, so neither is given as a value.", "The highest energy at which Cs 5p holds most of the states is −8.10 eV, and the next band begins 3.90 eV above that. The highest energy at which Rb 4p holds most of the states is −10.70 eV, and the next band begins 2.45 eV above that.", "The remaining notes are on the crystal's structure and ground state.", "The magnetic order is undecided, since the lowest states are too close to rank with confidence. The spins lie 7.8 Å or more apart and hardly couple, so they would be paramagnetic at all but the lowest temperatures.", "The electrons with a U may settle in several states, and this is the lowest that a search found in this cell."]}, "run_times": {"this_property": ["r²SCAN+U single point with density of states (20 atoms, 36 k-points, 245-point k-mesh for the density of states, spin-polarised): 3.2 min on 16 vCPUs (Intel Xeon)."]}}